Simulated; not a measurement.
{"material": "amorphous SiO₂/largely crystalline HfO₂ with an oxide layer of 50% Ta and 50% Tl", "family": "dipole layers between amorphous silica and largely crystalline hafnia", "design": {"dopant": "Tl", "codopant": "Ta", "share": 50}, "added_cations_1e14_per_cm2": {"Ta": 3.63, "Tl": 3.63}, "method": "Learned potentials made this structure. NEP89 quenched the two films, and PET-MAD relaxed them, and then, with every mass set to 25 u, melted the middle of the stack at 5000 K, held it at 3200 K for 4.5 ps, cooled it to 1400 K in 9 ps and then to 100 K, and relaxed it. r²SCAN at 500 eV (PAW, Γ point, dipole correction) then relaxed it for up to 12 steps, towards 0.12 eV/Å. Atoms tagged 0 stayed where the potentials put them, and those tagged 2 moved as one body. The undoped stacks' and crystalline oxides' values were calculated beforehand in the DFT code, with the same PAW files. A threshold shift is the vacuum step of a blank, which is the same stack with a layer of HfO₂, less this stack's.", "check_against_measurements": "This method missed its check: for six elements, differences between mean shifts were 0.32 V off, where 0.25 was allowed and predicting no change gives 0.44. That supports a large change's direction, and not its size. The other quantities are unchecked. No measured shift was compared for Tl.", "limits": "There is no silicon channel, gate metal or fixed charge, and the layer was put at the interface by hand. The potentials have no explicit long-range electrostatics. PET-MAD's energies favour large dipoles more than r²SCAN's do, so it probably exaggerates differences between layers. The slab's free faces can set its gap. The melt's height is fixed by an assumed volume for each oxide, which the added thickness mostly repeats.", "note": "This is one small glass. Its step scatters from glass to glass by 0.6 to 1.2 V, depending on the layer, so only the mean of many is a prediction. A state's shares are as the DFT code divides it among the atoms, and another division would give other shares.", "zero_of_the_shifts": "The blank only adds HfO₂ to HfO₂, which should shift nothing, yet its vacuum step lies 0.26 ± 0.05 V from that of the stack with no layer, for an unknown cause. So the zero of these shifts is unsure by about that much, and those from the blank were mostly more negative than the measured ones.", "threshold_shift_of_all_cells_V": {"mean": -0.627, "standard_error": 0.073, "cells": 128, "mean_from_the_stack_with_no_layer": -0.362}, "r2SCAN": {"vacuum_step_hafnia_less_silica_eV": -1.684, "slab_gap_eV": 2.996, "highest_filled_state_shares": {"O": 0.61, "Si": 0.01, "Hf": 0.05, "Tl": 0.33, "Ta": 0.01}, "lowest_empty_state_shares": {"O": 0.4, "Si": 0.0, "Hf": 0.14, "Tl": 0.03, "Ta": 0.42}, "threshold_shift_V": 0.538, "largest_force_left_eV_per_angstrom": 0.108, "dopants": {"Ta": {"effective_coordination_number": 5.74, "oxygen_bond_angstrom": 1.996, "share_of_its_oxygens_on_Si": 0.14, "share_of_its_oxygens_on_Hf": 0.82}, "Tl": {"effective_coordination_number": 5.68, "oxygen_bond_angstrom": 2.769, "share_of_its_oxygens_on_Si": 0.5, "share_of_its_oxygens_on_Hf": 0.54}}, "Si_O_Si_bridges": 44, "oxygens_on_one_Si": 8, "O_O_bonds": 0}, "structure_from_the_learned_potentials": {"cell_angstrom": [10.5, 10.5, 29.0], "elements": "O O O O O O O O O Si O O Si Si O Si Si Si O O O O O O O Si O O O O O Si O O O O O O O O O O Si Si Si O Si O O O Si O O O Si Si O O Si Si Si O Si O Si Si O O Si O Si Si O Hf O O Hf Hf Hf O O Hf Hf O O O O Hf O O O O Hf Hf Hf Hf Hf O O O O Hf Hf O O O Hf O Hf O O O Hf Hf O O Hf O O Hf O Hf O O O Hf Hf O O O O O O Hf O O O O O O O O O O O Tl O O Ta Ta O O Tl O O O Tl O Tl O O Ta Ta O", "tags": "01101110110101000101001000100111001000011100110111111101000100000100111121112212122111121122111111222112222212221121222222121221111122122212111111111111111111111111", "positions_angstrom": [[2.528, 2.356, 7.598], [1.032, 9.589, 13.172], [10.169, 10.046, 10.733], [9.384, 2.866, 5.326], [2.406, 2.578, 12.044], [10.369, 3.891, 11.93], [6.301, 7.747, 18.21], [5.701, 1.542, 7.984], [4.103, 2.098, 9.999], [2.94, 7.068, 9.482], [9.777, 0.232, 5.595], [9.567, 7.738, 9.941], [1.121, 2.605, 8.372], [10.267, 10.298, 12.36], [4.651, 5.591, 5.056], [5.046, 5.304, 8.21], [5.757, 1.38, 6.371], [9.271, 9.317, 9.607], [10.267, 6.33, 7.411], [7.136, 2.694, 19.596], [6.161, 8.542, 7.713], [0.676, 4.146, 8.216], [2.421, 5.881, 10.404], [8.3, 8.687, 6.044], [2.06, 7.514, 8.196], [2.782, 2.344, 5.98], [3.668, 0.189, 11.708], [6.246, 7.569, 5.27], [6.214, 5.723, 7.178], [7.682, 9.561, 9.755], [8.974, 9.742, 13.126], [9.027, 4.641, 12.589], [2.756, 3.814, 5.292], [6.211, 10.37, 5.896], [6.717, 2.176, 10.433], [10.495, 1.789, 7.531], [9.468, 9.701, 8.05], [2.093, 6.323, 5.887], [4.251, 1.66, 5.758], [2.893, 8.501, 10.293], [0.968, 2.274, 9.958], [7.056, 7.053, 9.854], [6.706, 8.83, 6.216], [8.045, 3.649, 5.912], [4.015, 9.136, 11.289], [5.05, 2.533, 12.366], [3.29, 5.213, 5.874], [5.331, 9.082, 10.332], [0.064, 1.398, 12.386], [4.511, 6.612, 9.069], [3.781, 1.806, 11.566], [5.569, 4.055, 9.079], [7.294, 1.384, 13.032], [8.674, 6.086, 11.87], [1.117, 7.121, 6.925], [6.704, 2.468, 12.05], [1.428, 1.684, 5.331], [7.371, 4.934, 5.084], [9.78, 4.975, 8.177], [0.812, 2.571, 11.563], [6.162, 5.963, 5.573], [6.855, 2.518, 5.936], [9.676, 9.382, 6.479], [8.59, 4.231, 7.352], [10.389, 1.69, 5.899], [6.478, 8.536, 9.35], [3.717, 4.89, 7.405], [0.492, 8.458, 6.234], [9.619, 6.148, 15.366], [9.07, 5.231, 9.58], [5.54, 2.44, 9.326], [8.531, 6.552, 10.323], [3.53, 9.112, 23.944], [5.217, 1.349, 19.719], [1.93, 0.171, 18.211], [6.419, 8.613, 15.784], [1.781, 2.711, 23.514], [1.782, 7.96, 23.512], [1.791, 1.54, 19.747], [7.033, 6.671, 23.88], [3.533, 0.325, 20.307], [3.53, 5.296, 22.413], [5.282, 7.959, 23.512], [1.828, 3.189, 18.31], [6.753, 5.481, 20.184], [5.403, 6.459, 14.774], [3.517, 2.785, 20.015], [0.035, 0.046, 22.413], [9.418, 5.068, 14.11], [1.965, 5.744, 18.366], [0.029, 3.862, 23.937], [5.28, 9.426, 22.124], [10.476, 9.637, 17.929], [4.489, 8.34, 14.538], [5.176, 6.916, 19.758], [7.323, 10.276, 14.15], [3.424, 9.362, 17.626], [3.5, 8.083, 19.356], [0.032, 6.672, 23.88], [3.533, 1.422, 23.886], [1.782, 4.175, 22.122], [7.202, 9.718, 17.402], [0.142, 4.492, 18.533], [8.784, 9.43, 22.12], [1.784, 1.449, 21.932], [8.785, 6.701, 21.926], [8.781, 2.709, 23.507], [0.032, 9.113, 23.938], [8.802, 1.483, 19.854], [7.029, 3.86, 23.933], [5.278, 1.447, 21.926], [7.033, 1.42, 23.877], [2.39, 6.325, 16.379], [1.738, 7.042, 19.901], [5.281, 6.698, 21.928], [8.875, 8.631, 17.356], [5.28, 2.71, 23.507], [8.781, 4.178, 22.119], [8.787, 1.45, 21.924], [0.031, 5.295, 22.412], [1.784, 6.697, 21.929], [7.032, 0.044, 22.411], [0.071, 0.331, 20.261], [3.532, 3.863, 23.94], [4.021, 8.1, 12.538], [7.031, 5.295, 22.412], [3.532, 0.045, 22.418], [8.853, 0.463, 18.186], [6.634, 4.709, 16.713], [3.121, 9.664, 15.508], [0.239, 5.544, 20.22], [5.544, 9.763, 13.651], [1.784, 9.424, 22.12], [8.783, 7.962, 23.508], [5.148, 10.468, 18.084], [3.531, 6.67, 23.884], [0.032, 1.421, 23.884], [5.279, 4.177, 22.118], [0.374, 8.303, 19.444], [7.032, 9.111, 23.937], [5.072, 5.556, 18.315], [3.353, 4.58, 16.637], [3.572, 5.521, 20.267], [1.581, 8.205, 17.051], [10.386, 7.522, 14.884], [4.397, 5.504, 11.935], [6.963, 0.257, 20.265], [2.498, 7.279, 14.603], [6.817, 4.316, 18.617], [3.504, 4.183, 18.624], [4.104, 7.523, 16.699], [7.339, 0.535, 15.954], [1.042, 6.907, 12.119], [7.626, 3.801, 12.373], [10.322, 2.785, 19.605], [8.652, 4.578, 18.338], [8.449, 7.868, 19.893], [5.129, 3.038, 18.263], [5.111, 3.001, 15.459], [8.126, 6.535, 15.873], [0.197, 5.486, 16.459], [1.238, 8.934, 14.986], [6.275, 6.638, 16.411], [0.291, 10.171, 15.951]]}, "structure_after_r2SCAN": {"cell_angstrom": [10.5, 10.5, 29.0], "elements": "O O O O O O O O O Si O O Si Si O Si Si Si O O O O O O O Si O O O O O Si O O O O O O O O O O Si Si Si O Si O O O Si O O O Si Si O O Si Si Si O Si O Si Si O O Si O Si Si O Hf O O Hf Hf Hf O O Hf Hf O O O O Hf O O O O Hf Hf Hf Hf Hf O O O O Hf Hf O O O Hf O Hf O O O Hf Hf O O Hf O O Hf O Hf O O O Hf Hf O O O O O O Hf O O O O O O O O O O O Tl O O Ta Ta O O Tl O O O Tl O Tl O O Ta Ta O", "tags": "01101110110101000101001000100111001000011100110111111101000100000100111121112212122111121122111111222112222212221121222222121221111122122212111111111111111111111111", "positions_angstrom": [[2.528, 2.356, 7.598], [1.126, 9.508, 13.03], [10.242, 10.056, 10.65], [9.384, 2.866, 5.326], [2.425, 2.58, 12.035], [10.359, 3.839, 11.865], [6.385, 7.681, 17.947], [5.701, 1.542, 7.984], [4.112, 2.107, 9.996], [2.96, 7.062, 9.459], [9.777, 0.232, 5.595], [9.558, 7.731, 9.953], [1.121, 2.605, 8.372], [10.354, 10.251, 12.274], [4.651, 5.591, 5.056], [5.046, 5.304, 8.21], [5.757, 1.38, 6.371], [9.284, 9.307, 9.597], [10.267, 6.33, 7.411], [7.237, 2.539, 19.336], [6.161, 8.542, 7.713], [0.676, 4.146, 8.216], [2.478, 5.846, 10.355], [8.3, 8.687, 6.044], [2.06, 7.514, 8.196], [2.782, 2.344, 5.98], [3.631, 0.175, 11.679], [6.246, 7.569, 5.27], [6.214, 5.723, 7.178], [7.7, 9.562, 9.769], [9.066, 9.65, 13.009], [9.023, 4.588, 12.529], [2.756, 3.814, 5.292], [6.211, 10.37, 5.896], [6.735, 2.159, 10.391], [10.495, 1.789, 7.531], [9.468, 9.701, 8.05], [2.093, 6.323, 5.887], [4.251, 1.66, 5.758], [2.888, 8.505, 10.245], [0.995, 2.246, 9.947], [7.037, 7.073, 9.877], [6.706, 8.83, 6.216], [8.045, 3.649, 5.912], [4.018, 9.146, 11.217], [5.084, 2.454, 12.356], [3.29, 5.213, 5.874], [5.319, 9.164, 10.248], [0.126, 1.35, 12.373], [4.533, 6.63, 9.047], [3.784, 1.787, 11.55], [5.577, 4.057, 9.074], [7.369, 1.295, 12.924], [8.629, 6.045, 11.858], [1.117, 7.121, 6.925], [6.731, 2.406, 12.006], [1.428, 1.684, 5.331], [7.371, 4.934, 5.084], [9.78, 4.975, 8.177], [0.837, 2.541, 11.544], [6.162, 5.963, 5.573], [6.855, 2.518, 5.936], [9.676, 9.382, 6.479], [8.59, 4.231, 7.352], [10.389, 1.69, 5.899], [6.488, 8.557, 9.339], [3.717, 4.89, 7.405], [0.492, 8.458, 6.234], [9.694, 6.087, 15.254], [9.056, 5.237, 9.572], [5.542, 2.443, 9.314], [8.513, 6.551, 10.323], [3.692, 8.923, 23.622], [5.355, 1.206, 19.419], [2.06, 0.074, 17.946], [6.557, 8.533, 15.553], [1.943, 2.522, 23.192], [1.944, 7.771, 23.19], [1.922, 1.434, 19.447], [7.195, 6.482, 23.559], [3.692, 0.146, 19.998], [3.692, 5.107, 22.092], [5.444, 7.77, 23.191], [1.978, 3.056, 17.994], [6.89, 5.295, 19.845], [5.526, 6.401, 14.525], [3.66, 2.616, 19.68], [0.197, -0.142, 22.091], [9.464, 4.992, 14.036], [2.131, 5.598, 18.098], [0.191, 3.673, 23.616], [5.442, 9.238, 21.802], [10.586, 9.563, 17.788], [4.603, 8.289, 14.355], [5.339, 6.778, 19.465], [7.393, 10.153, 14.002], [3.534, 9.247, 17.436], [3.637, 7.922, 19.115], [0.194, 6.483, 23.558], [3.695, 1.233, 23.564], [1.944, 3.987, 21.8], [7.307, 9.633, 17.192], [0.3, 4.334, 18.244], [8.946, 9.242, 21.798], [1.946, 1.26, 21.61], [8.947, 6.512, 21.604], [8.943, 2.52, 23.185], [0.194, 8.925, 23.616], [8.936, 1.4, 19.546], [7.191, 3.671, 23.612], [5.44, 1.258, 21.604], [7.195, 1.232, 23.555], [2.518, 6.213, 16.127], [1.865, 6.905, 19.606], [5.443, 6.51, 21.607], [8.991, 8.539, 17.222], [5.442, 2.521, 23.186], [8.943, 3.99, 21.797], [8.949, 1.262, 21.602], [0.193, 5.106, 22.09], [1.946, 6.509, 21.607], [7.194, -0.145, 22.09], [0.191, 0.15, 19.903], [3.694, 3.674, 23.618], [4.092, 8.042, 12.401], [7.193, 5.107, 22.09], [3.694, -0.144, 22.096], [8.984, 0.424, 17.868], [6.756, 4.54, 16.377], [3.222, 9.57, 15.333], [0.385, 5.38, 19.917], [5.607, 9.728, 13.446], [1.946, 9.235, 21.798], [8.945, 7.773, 23.187], [5.261, 10.366, 17.795], [3.693, 6.482, 23.562], [0.194, 1.232, 23.562], [5.441, 3.988, 21.796], [0.458, 8.132, 19.238], [7.194, 8.923, 23.615], [5.267, 5.472, 17.942], [3.496, 4.467, 16.353], [3.776, 5.327, 19.936], [1.72, 8.084, 16.878], [10.464, 7.45, 14.761], [4.581, 5.478, 11.854], [7.123, 0.076, 19.928], [2.58, 7.194, 14.391], [6.957, 4.142, 18.279], [3.65, 4.058, 18.292], [4.226, 7.41, 16.461], [7.366, 0.495, 15.771], [1.049, 6.768, 12.008], [7.626, 3.747, 12.355], [10.533, 2.63, 19.374], [8.81, 4.291, 18.021], [8.53, 7.7, 19.601], [5.283, 2.91, 17.963], [5.312, 2.553, 15.274], [8.222, 6.46, 15.808], [0.314, 5.41, 16.289], [1.332, 8.845, 14.833], [6.326, 6.485, 16.203], [0.389, 10.074, 15.8]]}, "run_times": ["melt and quench of 2 cells with the learned potential PET-MAD, 64 runs (164 atoms): 2,117 to 5,622 s each on 4 vCPUs (AMD EPYC, Intel Xeon).", "r²SCAN relaxation, 128 runs (164 atoms): 115 to 777 s each on 16 vCPUs (AMD EPYC, Intel Xeon).", "HSE06 single point, 4 runs (164 atoms): 643 to 810 s each on 16 vCPUs (AMD EPYC)."]}